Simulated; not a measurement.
{"material": "amorphous Ti₂₂Te₇₈ oxide", "nominal_atomic_percent": {"O": 66.67, "Te": 26.0, "Ti": 7.33}, "how_its_cells_were_made": "The learned potential PET-MAD-S 1.6 cooled 6 melts of about 100 atoms (starting temperature 2800 to 3200 K) at 62 to 70 K/ps, with its pressure corrected to DFT's, to 45% of their starting temperature, and then to 300 K in a few ps. VASP, in r²SCAN+rVV10 without spin, then relaxed each glass's atoms and volume at 0 K. Springs kept the hot anions from pairing. So fast a quench leaves more disorder than a real glass has, and the composition may really crystallise or unmix.", "cells": 6, "density": {"method": "The volume that VASP's r²SCAN+rVV10 gave after the learned potential's quench.", "known_error": "It was 4% from the measured density (root mean square) in 45 oxide glasses and dense films.", "g_per_cm3": 5.29}, "thermal_conductivity": {"method": "Calculated by the harmonic theory of Allen and Feldman, in r²SCAN+rVV10 without spin, by our plane-wave PAW DFT code. That relaxed each cell's atoms again at its volume, to 0.003 eV/Å, and found its force constants by perturbation theory, at 500 eV and Γ. They were interpolated to 4×4×4 wavevectors, with the long-ranged forces of the Born charges. A mode's diffusivity sums its couplings to the others by the heat flux, and we gave that sum's delta function a Gaussian's standard deviation of 0.95 to 1 meV, which is four spacings of the lower half of the modes. The modes have Bose–Einstein statistics, and the structure is frozen at every temperature. Anharmonicity, the long free paths of sound waves, any electrons' heat and a film's interfaces are left out.", "known_error": "It usually reads low, and it failed its check on films. For about 55 bulk oxide glasses at room temperature, it gave a median 0.8 of the measured value, and 0.65 to 1.1 for eight in ten. About a quarter of those were measured as diffusivities, which we multiplied by our own heat capacities. For 19 oxide and nitride films the median was 0.8 too, but that range was 0.5 to 1.6, and it predicted the changes between one laboratory's films no better than assuming none. In–Zn and In–Ga–Zn oxides read 0.45 to 0.75, and no oxide of Hf or Zr could be checked. Other temperatures are nearly unchecked, and the cold values can be much lower still, as Si₃N₄'s was at 100 K.", "numerical_tests": "In tests on three to fourteen oxide cells each, other k-points, a higher cutoff or HSE06 moved the value at 300 K by under 2%. Twice the atoms moved Al₂O₃'s by 2%, and SiO₂'s by −1 ± 8%. VASP's force constants, with our own sum, agreed within 3% in two cells.", "cautions": ["Some of these results are doubtful; see the notes after them."], "at_300_k_w_per_m_k": 0.604, "its_standard_error_over_the_cells": 0.01, "by_cell_at_300_k_w_per_m_k": {"1": 0.596, "2": 0.649, "3": 0.562, "4": 0.618, "5": 0.597, "6": 0.603}, "thermal_diffusivity_at_300_k_mm2_per_s": 0.281, "by_temperature_w_per_m_k": {"100 K": 0.327, "150 K": 0.432, "200 K": 0.509, "250 K": 0.564, "300 K": 0.604, "400 K": 0.656, "500 K": 0.685, "600 K": 0.703}, "notes_on_the_results": {"cautions": ["In cells 1, 2 and 4, some interpolated modes away from Γ are imaginary, and are left out."]}}, "minimum_thermal_conductivity": {"method": "Cahill and Pohl's formula, for comparison, with the speeds of sound from Voigt's averages of VASP's r²SCAN+rVV10 elastic constants. For those a learned potential proposed how the ions follow a strain.", "known_error": "For about 75 oxides and nitrides, the value at 300 K was a median 1.0 times the measured one, and 0.7 to 1.6 for eight in ten. Such cells' Young's moduli average about a fifth under the measured ones, so the speeds are probably a tenth low.", "longitudinal_and_transverse_speeds_km_per_s": [3.46, 1.94], "at_300_k_w_per_m_k": 0.64, "at_high_temperature_w_per_m_k": 0.67}, "thermodynamics": {"method": "Our harmonic sums over the same r²SCAN+rVV10 modes of our DFT code, at constant volume.", "known_error": "They weren't checked against measurements. They leave out anharmonicity, expansion, the glass transition and the configurational entropy.", "heat_capacity_j_per_g_k": {"100 K": 0.19, "150 K": 0.27, "200 K": 0.33, "250 K": 0.375, "300 K": 0.407, "400 K": 0.449, "500 K": 0.473, "600 K": 0.488}, "vibrational_entropy_at_300_k_j_per_k_and_mole_of_atoms": 22.6, "zero_point_energy_mev_per_atom": 64.1}, "vibrations": {"method": "Our sums over the same harmonic r²SCAN+rVV10 modes and Allen–Feldman diffusivities of our DFT code, with the cells pooled. A participation ratio is 1 where all atoms share a mode's energy equally.", "known_error": "They weren't checked against measurements. In four cells of various glasses, VASP's wavenumbers agreed within about 5 cm⁻¹ (root mean square). So small a cell describes the lowest band poorly, and overstates a localised mode's participation ratio.", "columns": ["per cent of the modes", "their mean diffusivity in mm²/s", "per cent of the conductivity at 300 K", "their mean participation ratio at Γ", "per cent of the infrared intensity at Γ, by the Born charges of every cell"], "by_wavenumber_per_cm": {"0 to 50": [4.0, 0.586, 10.8, 0.24, 0.5], "50 to 100": [9.9, 0.366, 16.5, 0.28, 1.5], "100 to 150": [9.7, 0.288, 12.5, 0.34, 2.9], "150 to 200": [9.4, 0.26, 10.6, 0.41, 4.5], "200 to 250": [9.1, 0.262, 9.9, 0.41, 6.8], "250 to 300": [8.5, 0.25, 8.5, 0.38, 9.4], "300 to 350": [7.2, 0.258, 7.0, 0.36, 9.7], "350 to 400": [6.5, 0.237, 5.5, 0.32, 7.2], "400 to 450": [5.8, 0.199, 3.8, 0.24, 6.7], "450 to 500": [4.8, 0.196, 2.9, 0.19, 6.7], "500 to 550": [3.4, 0.196, 1.9, 0.16, 6.8], "550 to 600": [3.8, 0.218, 2.1, 0.17, 10.6], "600 to 650": [4.7, 0.234, 2.5, 0.22, 10.7], "650 to 700": [3.2, 0.249, 1.7, 0.21, 6.2], "700 to 750": [3.4, 0.297, 1.8, 0.21, 3.7], "750 to 800": [3.5, 0.248, 1.4, 0.17, 3.1], "800 to 850": [2.2, 0.178, 0.6, 0.1, 2.3], "850 to 900": [0.7, 0.085, 0.1, 0.06, 0.6], "900 to 950": [0.2, 0.016, 0.0, 0.03, 0.2]}}, "dielectric_response": {"method": "Perturbation theory in r²SCAN+rVV10 by our DFT code, on a shifted 2×2×2 mesh, with the ions' part from the harmonic modes at Γ. One soft mode can dominate that part in a cell, so these are medians over every cell.", "known_error": "These weren't themselves checked against measurements. In 356 oxide cells both constants were a median 2% above those of a method in VASP, whose static constant erred by about 25% against measured oxides. That one was 1.6 to 1.8 times too high for five of nine films with much La or Zr, and only 0.4 to 0.6 of the four highest measured constants, those of Nb₂O₅, SrTa₂O₆, LaLuO₃ and a bismuth borate.", "electronic_dielectric_constant": 4.86, "static_dielectric_constant": 27.8, "mean_born_charges_e": {"O": -2.34, "Te": 4.54, "Ti": 5.27}}, "run_times": ["r²SCAN+rVV10 relaxation, perturbation theory with a field and Allen–Feldman sums in our DFT code, 6 runs (99 to 102 atoms): 692 to 855 s each on 16 vCPUs (AMD EPYC)."]}